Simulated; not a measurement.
{"formula": "K6Ti2O7", "space_group": "P2_1/c", "property": "Pockels effect", "method": {"name": "the symmetry of the structure as r²SCAN relaxed it, within 0.03 Å", "program": "dft", "known_error": "It is exact for that structure, but the relaxation can lose a weak distortion, and can't find one that the starting structure's symmetry forbids."}, "notes": ["The remaining notes are on the crystal's structure and ground state.", "In a wide-gap oxide of Ti, V, Nb, Ta, Mo or W, the gap in r²SCAN is typically 0 to 15% below the measured edge of absorption, by our tests."], "structure": {"cell": {"a": 6.552, "b": 9.267, "c": 11.287, "beta": 123.36}, "sites": [["K", "4e", 0.09, 0.2047, 0.2187], ["K", "4e", 0.2948, 0.526, 0.0455], ["K", "4e", 0.4428, 0.1562, 0.067], ["Ti", "4e", 0.1914, 0.6447, 0.6337], ["O", "2a", 0, 0, 0], ["O", "4e", 0.0013, 0.1986, 0.4275], ["O", "4e", 0.2618, 0.5969, 0.8065], ["O", "4e", 0.4655, 0.6745, 0.6356]], "relaxed_in": "r²SCAN", "starting_structure": "a calculated one from the Materials Project"}, "values": {"largest_r_pm_per_V": 0.0, "largest_n3r_pm_per_V": 0.0, "largest_n3r_over_the_permittivity_along_the_field_pm_per_V": 0.0}, "ground_state": {"method": "r²SCAN", "program": "dft", "energy_above_hull_meV_per_atom": 3, "magnetic_order": "none"}, "notes_on_the_results": {"notes": ["It is zero, since the crystal has an inversion centre.", "The remaining notes are on the crystal's structure and ground state.", "The crystal's relaxation began in space group Pc with 30 atoms in the primitive cell, and ended within 0.03 Å of the higher symmetry of space group P2_1/c."]}}